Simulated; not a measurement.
{"material": "amorphous Si₈₈Ti₇Al₅ oxide", "family": "silicate glasses and oxynitrides", "design": {"base": "Si", "second": "Al", "second_percent": 5, "third": "Ti", "third_percent": 7, "fourth": null, "fourth_percent": 0, "nitrogen": 0}, "nominal_atomic_percent": {"Al": 1.68, "O": 66.39, "Si": 29.58, "Ti": 2.35}, "method": "One cell of this glass, which learned potentials quenched from the melt and DFT then relaxed. One cell's values scatter about the glass's. Springs kept the hot anions from pairing. So fast a quench leaves more disorder than a real glass has, and the composition may really crystallise or unmix. VASP then calculated the cells in r²SCAN+rVV10 at one k-point, without spin. A learned potential proposes how the ions follow a strain or a field, and directions in which it slides are pinned. That can leave one cell's modulus a fifth too high. The moduli are Voigt's averages, an upper bound. Neighbours are counted within 1.32 times the cation's usual distance to its three nearest anions, and their means are over the cations. The mean bond length averages each kind of bond's median. The formation energy is from the elements' crystals and molecules, with no correction. The electrons' responses are plain r²SCAN's. The spectrum is of independent electrons on a finer mesh, with the empty bands raised by HSE06's shift. Tauc's line is fitted where α is 30,000 to 100,000 per cm, and no gap is given where it ends well below the cells' lowest transitions. The index is at 633 nm, from ε∞ in a finite field, with that spectrum's dispersion.", "check_against_measurements": {"summary": "Against measurements on dense films and bulk glasses of oxides and oxynitrides, this method's mean error, and its root-mean-square error in a change, were: density 1% low and 5% (45 cases); Young's modulus 18% low and 21% (29 cases); index 1% high and 3% (34 cases); dielectric constant κ 3% low and 37% (76 cases); Tauc gap 13% low and 23% (31 cases, and 1 with no value). Over amorphous materials of all sorts, they were 1% high and 2% for 50 bond lengths, and 1% high and 13% for 53 coordination numbers. No formation energy or thermal conductivity was compared.", "properties": {"density": {"bar": "met", "least_change_taken_as_resolved": "12%"}, "Young's modulus": {"bar": "missed, with an error in a change of 21% (23% among films), against a bar of 11% and 64% for predicting no change", "least_change_taken_as_resolved": "26%"}, "refractive index": {"bar": "missed, with an error in a change of 4.1% among films, against a bar of 3.5% and 19% for predicting no change", "least_change_taken_as_resolved": "7%"}, "dielectric constant κ": {"bar": "missed, with an error in a change of 37% (45% among films), against a bar of 15% and 90% for predicting no change", "least_change_taken_as_resolved": "57%"}, "Tauc gap": {"bar": "missed, with an error in a change of 23%, against a bar of 9% and 39% for predicting no change", "least_change_taken_as_resolved": "26%"}, "mean bond length": {"bar": "missed, with an error in a change of 2.7% among films, against a bar of 2% and 22% for predicting no change", "least_change_taken_as_resolved": "4%"}, "mean coordination number": {"bar": "missed, with an error in a change of 13% (15% among films), against a bar of 10% and 69% for predicting no change", "least_change_taken_as_resolved": "17%"}}}, "atoms_in_the_cell": {"Al": 2, "O": 67, "Si": 29, "Ti": 3}, "density_g_per_cm3": 2.333, "youngs_modulus_gpa": 61.511, "mean_coordination": 4.059, "mean_bond_length_angstrom": 1.648, "formation_energy_ev_per_atom": -3.014, "static_dielectric_constant": 4.403, "refractive_index": 1.523, "bulk_modulus_gpa": 30.653, "shear_modulus_gpa": 26.387, "electronic_dielectric_constant": 2.285, "hse06_gap_between_levels_at_gamma_ev": 5.614, "failures": [], "structure_from_the_learned_potential": {"cubic_cell_side_angstrom": 11.464, "positions_angstrom": {"Al": [[7.945, 11.224, 9.169], [8.32, 6.587, 3.306]], "O": [[0.27, 7.193, 8.008], [1.297, 1.692, 6.558], [10.203, 10.272, 0.848], [8.269, 5.69, 1.801], [1.482, 3.947, 2.689], [5.954, 8.071, 10.819], [9.814, 0.857, 3.08], [6.368, 3.685, 1.737], [4.565, 0.868, 3.937], [0.298, 0.306, 10.85], [0.743, 1.908, 4.05], [7.44, 5.026, 3.984], [2.204, 5.624, 0.914], [3.959, 0.847, 9.445], [11.388, 10.472, 4.466], [6.819, 9.191, 5.907], [7.61, 9.521, 1.204], [2.499, 3.474, 5.179], [0.017, 4.411, 4.772], [8.004, 9.639, 10.039], [9.596, 6.284, 4.522], [10.881, 11.344, 6.856], [8.122, 7.019, 9.628], [8.92, 5.582, 7.475], [8.021, 11.028, 7.528], [0.606, 6.89, 5.383], [3.749, 10.419, 5.482], [3.88, 10.048, 7.988], [2.83, 3.316, 7.861], [5.97, 10.361, 2.948], [9.29, 0.481, 10.095], [8.208, 0.832, 1.062], [7.217, 4.53, 9.146], [6.508, 0.335, 9.896], [7.161, 1.204, 3.388], [3.883, 3.566, 1.121], [2.511, 5.907, 8.181], [4.749, 5.96, 0.371], [5.272, 1.226, 1.553], [8.855, 10.615, 5.228], [4.91, 4.847, 8.044], [6.724, 6.652, 6.227], [11.199, 4.837, 0.768], [1.014, 9.262, 0.372], [6.374, 8.367, 8.299], [11.196, 1.638, 8.637], [3.507, 8.249, 0.478], [1.675, 11.345, 8.356], [9.535, 4.967, 10.109], [5.842, 2.367, 8.347], [2.852, 10.096, 10.32], [0.922, 11.408, 1.876], [6.195, 0.177, 5.809], [3.916, 1.474, 6.363], [6.962, 3.953, 6.584], [4.484, 8.05, 6.456], [7.671, 8.164, 3.42], [0.279, 6.239, 2.867], [1.911, 8.794, 6.606], [5.592, 7.94, 1.942], [5.515, 2.576, 10.862], [10.765, 2.79, 10.806], [0.572, 5.145, 9.768], [10.643, 8.84, 6.347], [3.326, 4.478, 10.198], [8.738, 3.121, 2.505], [1.811, 7.55, 10.072]], "Si": [[10.713, 1.32, 10.131], [6.708, 8.996, 2.446], [7.463, 10.655, 6.097], [3.452, 9.295, 6.616], [3.103, 11.005, 9.033], [3.409, 4.631, 8.589], [7.663, 4.338, 2.447], [4.959, 7.555, 0.518], [8.478, 5.545, 9.061], [5.277, 2.745, 0.982], [0.293, 10.681, 0.588], [2.681, 2.51, 6.479], [0.546, 0.738, 7.59], [1.249, 6.438, 9.047], [11.199, 5.974, 4.392], [10.905, 4.414, 10.705], [10.38, 10.311, 5.722], [8.479, 1.523, 2.507], [3.522, 4.907, 0.286], [6.08, 8.052, 6.748], [4.616, 0.335, 5.456], [1.197, 3.437, 4.193], [0.511, 7.948, 6.591], [2.303, 8.756, 11.017], [6.226, 3.896, 8.042], [5.444, 1.492, 9.66], [0.92, 5.179, 1.803], [5.763, 0.511, 2.922], [7.116, 8.266, 9.726]], "Ti": [[7.886, 5.351, 5.943], [8.576, 10.685, 0.297], [0.045, 0.431, 3.368]]}}, "structure_relaxed_by_dft": {"cubic_cell_side_angstrom": 11.405, "positions_angstrom": {"Al": [[7.792, 11.071, 9.157], [8.215, 6.57, 3.281]], "O": [[0.301, 7.099, 7.862], [1.153, 2.127, 6.881], [10.154, 10.069, 0.865], [8.192, 5.754, 1.733], [1.479, 3.804, 2.726], [6.072, 7.813, 10.894], [9.888, 1.166, 3.446], [6.405, 3.644, 1.574], [4.609, 1.056, 4.026], [0.198, 0.151, 10.691], [1.089, 1.751, 4.244], [7.309, 5.018, 3.887], [2.194, 5.57, 1.013], [3.764, 0.844, 9.302], [11.072, 10.106, 3.983], [6.79, 9.161, 5.992], [7.463, 9.556, 1.256], [2.534, 3.6, 5.271], [11.404, 4.28, 4.775], [7.92, 9.512, 10.018], [9.469, 6.151, 4.5], [11.129, 0.064, 6.045], [8.118, 6.91, 9.44], [8.947, 5.443, 7.348], [8.094, 10.995, 7.518], [0.514, 6.845, 5.247], [3.719, 10.396, 5.365], [3.84, 9.982, 7.852], [3.011, 3.508, 7.922], [6.047, 10.441, 3.185], [9.048, 0.447, 10.177], [8.408, 0.794, 1.296], [7.362, 4.312, 9.076], [6.282, 0.228, 9.711], [7.198, 1.388, 3.508], [3.873, 3.486, 1.183], [2.683, 6.124, 8.295], [4.774, 5.93, 0.767], [5.358, 1.195, 1.604], [8.732, 10.573, 5.15], [5.081, 4.996, 8.132], [6.743, 6.612, 6.217], [11.262, 4.505, 0.658], [1.195, 9.344, 0.633], [6.212, 8.244, 8.337], [10.689, 1.048, 8.352], [3.54, 8.149, 0.198], [1.593, 11.25, 8.013], [9.628, 4.963, 10.004], [5.703, 2.374, 8.259], [2.603, 10.013, 10.077], [0.717, 0.24, 1.824], [6.103, 0.206, 5.939], [3.703, 1.439, 6.424], [6.899, 3.905, 6.501], [4.467, 7.985, 6.329], [7.574, 8.141, 3.453], [0.121, 6.022, 2.784], [1.903, 8.717, 6.428], [5.382, 8.163, 2.025], [5.379, 2.456, 10.774], [10.804, 2.656, 10.356], [0.706, 5.024, 9.593], [10.613, 8.893, 6.312], [3.49, 4.645, 10.266], [8.766, 3.232, 2.462], [1.439, 7.558, 10.145]], "Si": [[10.537, 1.121, 9.94], [6.622, 9.06, 2.549], [7.411, 10.635, 6.129], [3.436, 9.231, 6.466], [2.959, 10.929, 8.823], [3.567, 4.82, 8.665], [7.614, 4.371, 2.347], [4.958, 7.525, 0.61], [8.534, 5.431, 8.941], [5.263, 2.677, 0.954], [0.259, 10.649, 0.642], [2.655, 2.667, 6.605], [0.459, 0.751, 7.308], [1.248, 6.442, 8.996], [11.07, 5.822, 4.343], [10.973, 4.268, 10.496], [10.295, 10.202, 5.406], [8.566, 1.639, 2.672], [3.565, 4.905, 0.455], [6.036, 7.978, 6.751], [4.539, 0.403, 5.499], [1.267, 3.352, 4.263], [0.496, 7.899, 6.465], [2.21, 8.728, 10.947], [6.246, 3.862, 7.998], [5.27, 1.44, 9.522], [0.896, 4.988, 1.789], [5.824, 0.641, 3.052], [7.088, 8.118, 9.695]], "Ti": [[7.853, 5.282, 5.856], [8.551, 10.633, 0.391], [0.102, 0.432, 3.496]]}}, "run_times": ["melt and quench on the learned potential PET-MAD-S 1.6 (with VASP's single points, to correct its pressure), 5 runs (101 atoms): 4,836 to 6,852 s each on 4 vCPUs (AMD EPYC).", "r²SCAN+rVV10 relaxation in VASP, 6 runs (99 to 101 atoms): 394 to 4,076 s each on 16 vCPUs (AMD EPYC, Intel Xeon).", "r²SCAN response to a field in VASP, 4 runs (101 atoms): 1,915 to 2,128 s each on 16 vCPUs (AMD EPYC).", "r²SCAN+rVV10 force constants in VASP, 4 runs (101 atoms): 514 to 900 s each on 16 vCPUs (AMD EPYC).", "r²SCAN+rVV10 elastic constants in VASP, 5 runs (99 to 101 atoms): 1,132 to 1,832 s each on 16 vCPUs (AMD EPYC).", "HSE06 levels in VASP, 4 runs (101 atoms): 142 to 343 s each on 16 vCPUs (AMD EPYC).", "r²SCAN optical spectrum in VASP, 4 runs (101 atoms): 359 to 720 s each on 16 vCPUs (AMD EPYC, Intel Xeon).", "r²SCAN response to a field in VASP (again, by damped steps, as the Born charges had missed their sum rule), 2 runs (101 atoms): 1,869 to 2,246 s each on 16 vCPUs (AMD EPYC).", "r²SCAN+rVV10 elastic constants in VASP, with no result: 1,320 s on 16 vCPUs (AMD EPYC).", "melt and quench on the learned potential PET-MAD-S 1.6 (99 atoms): 7,884 s on 4 vCPUs (AMD EPYC)."]}